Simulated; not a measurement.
{"formula": "Ni5PdSe12", "space_group": "C2/m", "property": "plasma frequency and Fermi velocity", "method": {"name": "r²SCAN+rVV10", "program": "The DFT code and BoltzTraP2 26.3.1", "known_error": "In our tests on 28 metals, its plasma frequencies missed the measured ones by 13% in the median and were mostly too high, most of all in the magnets Fe and FeSn, at 1.7 and 2.6 times the measured."}, "notes": ["BoltzTraP2 interpolated the bands from 3686 irreducible k-points. The sums over the Fermi surface are at 300 K, without spin–orbit coupling. The plasma frequency is Drude's, unscreened. All electrons are taken to have one mean free path λ, which isn't calculated. Correlations that make electrons heavier are left out."], "structure": {"cell": {"a": 6.153, "b": 10.658, "c": 10.637, "beta": 101.05}, "sites": [["Ni", "2a", 0, 0, 0], ["Ni", "4g", 0, 0.3331, 0], ["Ni", "4h", 0, 0.1667, 0.5], ["Pd", "2d", 0, 0.5, 0.5], ["Se", "4i", 0.1108, 0, 0.3785], ["Se", "4i", 0.2954, 0, 0.8839], ["Se", "8j", 0.134, 0.3256, 0.3783], ["Se", "8j", 0.2059, 0.1664, 0.1174]], "relaxed_in": "r²SCAN+rVV10", "starting_structure": "a calculated one from the Alexandria database"}, "values": {"plasma_frequency_eV": 2.49, "rms_fermi_velocity_1e5_m_per_s": 3.3, "resistivity_times_mean_free_path_1e-16_ohm_m2": 29.0, "lowest_plasma_frequency_eV": 2.41, "highest_plasma_frequency_eV": 2.53, "resistivity_times_mean_free_path_along_best_axis_1e-16_ohm_m2": 27.6, "resistivity_times_mean_free_path_along_worst_axis_1e-16_ohm_m2": 31.1}, "ground_state": {"method": "r²SCAN+rVV10", "program": "dft", "energy_above_hull_meV_per_atom": 16, "magnetic_order": "none"}, "notes_on_the_results": {"notes": ["The plasma frequency is 2.53 eV at 12° from a, 2.52 along b and 2.41 at 12° from the normal to the ab plane, with a root mean square of 2.49. On their own k-mesh, these sums have 0.41 states per eV and atom at the Fermi level.", "The resistivity times λ is 27.6 × 10⁻¹⁶ Ω m² at 10° from a, 28.7 along b and 31.1 at 10° from the normal to the ab plane, with a harmonic mean of 29.0."]}, "run_times": {"this_property": ["r²SCAN+rVV10 single point with band energies, 14 runs (18 atoms, 144 k-points): from 50 s (bands at 320 k-points) to 2.6 min (bands at 634 k-points) on 16 vCPUs, summing to 24 min.", "BoltzTraP2, band interpolation and Boltzmann transport, 4 runs (18 atoms): from 4 s (8 bands, 72 irreducible k-points) to 9 s (10 bands, 1,268 irreducible k-points) on 4 vCPUs, summing to 21 s.", "BoltzTraP2, band interpolation and Boltzmann transport (18 atoms, 10 bands, 3,686 irreducible k-points): 83 s on 32 vCPUs (AMD EPYC).", "Together these used 7.2 vCPU-hours."]}}